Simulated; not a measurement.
{"formula": "C13H9N3O6S4", "space_group": "P-1", "property": "orbital make-up of the electronic states", "method": {"name": "r²SCAN+rVV10, with Löwdin's projections of the states", "program": "our DFT code", "known_error": "In our tests on 61 crystals, our DFT code and VASP agreed within 0.05 eV on a centre and 1 point on a share nine times in ten, but another choice of orbitals often changes a share by 10 to 60% of itself, and typically moves a centre by 0.1 eV, or by 0.3 for an early metal's d and 0.7 for a metal's p."}, "notes": ["Our DFT code projects the states on free atoms' orbitals, made orthogonal by Löwdin's method, and our own script averages over energy, so counts and shares are approximate.", "A shell's centre is the mean energy of the middle 80% of its filled states, over all its element's atoms, and its marks are the means around their 10% and 90% points. Its count includes its share of the bonds, so a formally empty shell has one too.", "Energies are from the valence-band top, and states are counted down to −12 eV. A shell may have gaps between its marks, so its centre is a mean and needn't be a level. Weight in a distant band can pull a mark far out, and the centre too.", "The shares of the highest filled and the lowest empty state are means over any states that are degenerate with them. Those within 0.3 eV can differ, since a flatter band nearby can outweigh that state.", "The rest of the states lies in shells that aren't named, such as most elements' outer s, or in no orbital, as between the atoms."], "caution": "Some of these results are doubtful; see the notes after them.", "structure": {"cell": {"a": 7.872, "b": 9.564, "c": 11.382, "alpha": 88.64, "beta": 73.67, "gamma": 76.46}, "sites": [["C", "2i", 0.0309, 0.1795, 0.1499], ["C", "2i", 0.0559, 0.3497, 0.2945], ["C", "2i", 0.056, 0.975, 0.4434], ["C", "2i", 0.0813, 0.4761, 0.9565], ["C", "2i", 0.1291, 0.2619, 0.1884], ["C", "2i", 0.1192, 0.6522, 0.6363], ["C", "2i", 0.1451, 0.8165, 0.7777], ["C", "2i", 0.1916, 0.8595, 0.2254], ["C", "2i", 0.2288, 0.7334, 0.6671], ["C", "2i", 0.3314, 0.3575, 0.7643], ["C", "2i", 0.3154, 0.9263, 0.2419], ["C", "2i", 0.4051, 0.446, 0.8129], ["C", "2i", 0.4226, 0.7205, 0.5952], ["H", "2i", 0.0893, 0.1138, 0.0658], ["H", "2i", 0.1327, 0.4149, 0.3239], ["H", "2i", 0.2048, 0.8026, 0.141], ["H", "2i", 0.4007, 0.2887, 0.6827], ["H", "2i", 0.4416, 0.9295, 0.1739], ["H", "2i", 0.4357, 0.814, 0.5391], ["H", "2i", 0.4734, 0.6245, 0.535], ["H", "2i", 0.5086, 0.7167, 0.6558], ["H", "2i", 0.4579, 0.5402, 0.2244], ["O", "2i", 0.1609, 0.4367, 0.5344], ["O", "2i", 0.1964, 0.927, 0.9372], ["O", "2i", 0.2685, 0.6056, 0.4302], ["O", "2i", 0.3658, 0.9462, 0.7539], ["O", "2i", 0.3776, 0.1793, 0.0221], ["O", "2i", 0.4004, 0.3277, 0.1553], ["N", "2i", 0.1894, 0.5579, 0.5258], ["N", "2i", 0.2435, 0.902, 0.8261], ["N", "2i", 0.3153, 0.2549, 0.1169], ["S", "2i", -0.0022, 0.8673, 0.3461], ["S", "2i", 0.1107, 0.3489, 0.8407], ["S", "2i", 0.2728, 0.5434, 0.947], ["S", "2i", 0.2699, 0.0138, 0.3829]], "relaxed_in": "r²SCAN+rVV10", "starting_structure": "a measured one from the Crystallography Open Database"}, "values": {"filled_shells": {"C 2p": {"electrons_per_atom": 2.6, "centre_eV": -6.45, "lower_mark_eV": -10.2, "upper_mark_eV": -2.9}, "H 1s": {"electrons_per_atom": 0.6, "centre_eV": -7.38, "lower_mark_eV": -10.5, "upper_mark_eV": -5.2}, "O 2p": {"electrons_per_atom": 4.3, "centre_eV": -5.41, "lower_mark_eV": -10.2, "upper_mark_eV": -3.1}, "N 2p": {"electrons_per_atom": 1.8, "centre_eV": -9.68, "lower_mark_eV": -10.6, "upper_mark_eV": -8.1}, "S 3p": {"electrons_per_atom": 3.8, "centre_eV": -5.01, "lower_mark_eV": -9.0, "upper_mark_eV": -1.8}}, "shares_within_0.3_eV_of_the_valence_band_top_percent": {"S 3p": 51, "C 2p": 39, "O 2p": 5, "N 2p": 2, "the rest": 3}, "shares_within_0.3_eV_of_the_conduction_band_bottom_percent": {"O 2p": 39, "C 2p": 31, "N 2p": 23, "S 3p": 4, "H 1s": 1, "the rest": 3}, "shares_of_the_highest_filled_state_percent": {"S 3p": 52, "C 2p": 37, "O 2p": 5, "N 2p": 3, "the rest": 2}, "shares_of_the_lowest_empty_state_percent": {"O 2p": 39, "C 2p": 33, "N 2p": 23, "H 1s": 1, "the rest": 3}}, "ground_state": {"method": "r²SCAN+rVV10", "program": "our DFT code", "energy_above_hull_meV_per_atom": 541, "magnetic_order": "none"}, "notes_on_the_results": {"notes": ["What a shell has below the lowest energy that is counted, as in the 2s bands of N, O and F, is left out, so its count can be short. That limit may run through a band here, so the marks and centres of C 2p, H 1s, O 2p and N 2p may depend on it.", "The remaining notes are on the crystal's structure and ground state.", "Its cell's a ends 6% shorter than in the measured structure from which it began. The calculation leaves out thermal and zero-point expansion.", "In r²SCAN+rVV10, a gap as narrow as this crystal's is often half the real one, or less."]}, "run_times": {"this_property": ["Our DFT code, r²SCAN+rVV10 single point with density of states (70 atoms, 48 k-points, 240-point k-mesh for the density of states): 5.4 min on 16 vCPUs (Intel Xeon)."]}}